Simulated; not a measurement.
{"formula": "NaSn(C2O4)F·H2O", "space_group": "P-1", "property": "Mössbauer parameters", "of": {"nucleus": "119Sn"}, "method": {"name": "r²SCAN+rVV10", "program": "dft", "known_error": "In our tests its isomer shifts missed 27 measured ones by 0.12 mm/s on average, and its splittings were typically a quarter off, and too large for tin(II)."}, "notes": ["The parameters are for atoms at rest. Velocities are for the γ ray of 23.87 keV. The splitting has the sign of eQVzz, for the excited level's tabulated quadrupole moment Q of −132 mb (Stone, IAEA, INDC(NDS)-0833, 2021).", "The isomer shift is against CaSnO₃ or SnO₂, from the density at the nucleus by a straight line that is fitted to the measured shifts of 27 sites. How well it ranks similar crystals hasn't been tested.", "Spin–orbit coupling is left out, which can move the gradients at and beside Sn. In our tests it moved some heavy elements' by next to nothing, and Bi's in Bi₂Se₃ by over half.", "The remaining notes are on the crystal's structure and ground state.", "The gap in r²SCAN+rVV10 is typically 20 to 30% too narrow, by our tests."], "caution": "The crystal's structure or ground state is in some doubt; see the notes after the results.", "values": {"sites": {"Sn": {"isomer_shift_mm_per_s": 3.22, "quadrupole_splitting_mm_per_s": 2.15, "Vzz_1e21_V_per_m2": -25.8, "asymmetry": 0.18, "Vzz_axis": "at 32° to its shortest bond (to F)"}}}, "structure": {"cell": {"a": 5.938, "b": 6.937, "c": 8.147, "alpha": 109.72, "beta": 108.01, "gamma": 97.42}, "sites": [["Na", "2i", 0.0843, 0.2576, 0.4847], ["Sn", "2i", 0.0822, 0.239, 0.9572], ["H", "2i", 0.3021, 0.7051, 0.8094], ["H", "2i", 0.369, 0.683, 0.633], ["C", "2i", 0.3711, 0.7765, 0.3585], ["C", "2i", 0.4756, 0.8154, 0.2168], ["O", "2i", 0.1432, 0.7642, 0.3197], ["O", "2i", 0.2492, 0.6235, 0.675], ["O", "2i", 0.2979, 0.1522, 0.7388], ["O", "2i", 0.322, 0.8082, 0.066], ["O", "2i", 0.4876, 0.2396, 0.5021], ["F", "2i", 0.0336, 0.0846, 0.1766]], "relaxed_in": "r²SCAN+rVV10", "starting_structure": "a measured one from the Crystallography Open Database"}, "ground_state": {"method": "r²SCAN+rVV10", "program": "dft", "energy_above_hull_meV_per_atom": 109, "magnetic_order": "none"}, "notes_on_the_results": {"notes": ["By Löwdin's projections, Sn's valence shell holds 1.71 s and 1.28 p electrons, of which the p orbital along the axis of Vzz holds 0.60 electrons, and the two across it 0.34 each on average. These counts move charge from anions to cations, so they compare only between sites with like neighbours, and to about 0.03 electron. In our tests such counts followed large changes of a gradient, but not always those of about 10%. In a few test crystals an s electron was worth about +3.6 mm/s of shift, and a p electron −0.4.", "The remaining notes are on the crystal's structure and ground state.", "Its volume ends 6% smaller than in the measured structure from which it began."]}, "run_times": {"this_property": ["r²SCAN+rVV10 single point with electric field gradients (24 atoms, 175 k-points): 11 s on 16 vCPUs (AMD EPYC).", "r²SCAN+rVV10 single point (24 atoms, 175 k-points): 24 s on 16 vCPUs (AMD EPYC).", "Together these used 9.3 vCPU-minutes."]}}